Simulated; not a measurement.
{"formula": "Mn4Ni4GeSi3", "space_group": "Pm", "property": "relaxed structure and formation energy", "method": {"name": "r²SCAN", "program": "dft", "known_error": "On magnetic metals in our tests, it missed measured formation enthalpies by 0.08 eV per atom and volumes by 2% on average. Its competing phases and elements may have used any of our builds. Put on one zero, their energies agreed within 0.13 meV per atom in nine of ten, but about one magnetic run in fifty ended in another state."}, "notes": ["A learned potential took the relaxation's first steps, and DFT finished it. No distortion of lower symmetry was looked for, except any that an order of spins or orbitals brings, so the crystal may be unstable against one.", "The hull is built from a list of measured and predicted phases of these elements, in the same method. Most of those were relaxed by a learned potential and then loosely by DFT, which in a few left the potential's cell as it was.", "In our tests the cohesive energies of 22 transition metals missed by 0.4 eV per atom on average, and a compound carries its elements' errors in proportion.", "The states at the Fermi level are averaged over about 0.1 eV.", "A label such as Mn1 counts that element's sites, in the structure's order.", "Our list of phases has no other structure of this formula, so none was compared.", "r²SCAN can give a metal moments that are too large, or that the real one lacks, and can choose the wrong order.", "r²SCAN's large moments on Mn made several metals' volumes over 5% too large in our tests."], "structure": {"cell": {"a": 5.989, "b": 3.556, "c": 6.903, "beta": 90.27}, "sites": [["Mn", "1a", 0, 0, 0], ["Mn", "1a", 0.4963, 0, 0.1529], ["Mn", "1b", 0.064, 0.5, 0.6497], ["Mn", "1b", 0.5504, 0.5, 0.4909], ["Ni", "1a", 0.3778, 0, 0.764], ["Ni", "1a", 0.888, 0, 0.3774], ["Ni", "1b", 0.1674, 0.5, 0.2625], ["Ni", "1b", 0.6619, 0.5, 0.8913], ["Ge", "1a", 0.7659, 0, 0.6938], ["Si", "1a", 0.2627, 0, 0.4505], ["Si", "1b", 0.2888, 0.5, 0.9538], ["Si", "1b", 0.7885, 0.5, 0.1959]], "relaxed_in": "r²SCAN", "before_relaxation": {"source": "a guess, made by putting other elements into another crystal's structure, and relaxing or resizing it with learned potentials", "space_group": "Pm", "cell": {"a": 5.879, "b": 3.575, "c": 6.974, "beta": 90.2}, "sites": [["Mn", "1a", 0, 0, 0], ["Mn", "1a", 0.497, 0, 0.1473], ["Mn", "1b", 0.0701, 0.5, 0.6445], ["Mn", "1b", 0.558, 0.5, 0.4906], ["Ni", "1a", 0.3789, 0, 0.761], ["Ni", "1a", 0.8882, 0, 0.375], ["Ni", "1b", 0.1739, 0.5, 0.2595], ["Ni", "1b", 0.6687, 0.5, 0.8894], ["Ge", "1a", 0.7717, 0, 0.6924], ["Si", "1a", 0.2686, 0, 0.4473], ["Si", "1b", 0.2899, 0.5, 0.95], ["Si", "1b", 0.7905, 0.5, 0.1939]]}}, "values": {"formation_energy_eV_per_atom": -0.474, "energy_above_hull_meV_per_atom": 6, "cohesive_energy_eV_per_atom": 4.59, "band_gap_eV": 0.0, "states_at_fermi_level_per_eV_per_atom": 0.29, "unenhanced_sommerfeld_coefficient_mJ_per_K2_per_mol_of_atoms": 0.69, "density_g_per_cm3": 6.91, "volume_Å3_per_atom": 12.25, "magnetic_order": "ferromagnetic", "kind_of_order_is_decided_in_this_method": true, "net_moment_μB_per_formula_unit": 12.37, "dimensions_of_bonding": 3, "is_polar": true, "nearest_neighbours_Å": {"Ni–Si": 2.23, "Ni–Ge": 2.31, "Mn–Si": 2.49}, "neighbours": {"Mn1": "4 Si (2 at 2.50 and 2 at 2.57 Å), 1 Ge at 2.53 Å, 6 Ni (1 at 2.69, 2 at 2.73 and 3 at 2.79 Å) and 2 Mn at 3.03 Å", "Mn2": "5 Si (1 at 2.49, 2 at 2.51 and 2 at 2.57 Å), 6 Ni at 2.73 to 2.81 Å and 2 Mn at 2.95 Å", "Mn3": "3 Si (1 at 2.49 and 2 at 2.55 Å), 2 Ge at 2.54 Å, 6 Ni at 2.70 to 2.94 Å and 3 Mn (2 at 3.03 and 1 at 3.12 Å)", "Mn4": "3 Si at 2.49 Å, 2 Ge at 2.60 Å, 6 Ni at 2.78 to 2.84 Å and 2 Mn at 2.95 Å", "Ni1 and Ni2": "3 Si at 2.25 to 2.30 Å, 1 Ge at 2.31 to 2.38 Å, 2 Ni at 2.57 to 2.61 Å and 6 Mn at 2.69 to 2.81 Å [distorted cuboctahedron]", "Ni3": "4 Si (1 at 2.26, 2 at 2.27 and 1 at 2.31 Å), 2 Ni at 2.57 Å and 6 Mn at 2.73 to 2.78 Å [distorted cuboctahedron]", "Ni4": "2 Si at 2.23 and 2.28 Å, 2 Ge at 2.33 Å, 2 Ni at 2.61 Å and 6 Mn at 2.73 to 2.94 Å [distorted cuboctahedron]", "Ge": "4 Ni (1 at 2.31, 2 at 2.33 and 1 at 2.38 Å) and 5 Mn (1 at 2.53, 2 at 2.54 and 2 at 2.60 Å)", "Si1, Si2 and Si3": "4 Ni at 2.23 to 2.31 Å and 5 Mn at 2.49 to 2.57 Å"}, "shortest_distances_of_other_pairs_Å": {"Si–Si": 3.42, "Ge–Si": 3.42, "Ge–Ge": 3.56}, "lowest_mixture_of_other_formulas": [{"formula": "MnNiSi", "space_group": "Pnma", "share_of_atoms": 0.75, "formation_energy_eV_per_atom": -0.529, "structure_is_from": "the Materials Project"}, {"formula": "MnNiGe", "space_group": "P-62m", "share_of_atoms": 0.25, "formation_energy_eV_per_atom": -0.334, "structure_is_from": "our own calculations"}], "energy_above_that_mixture_meV_per_atom": 6}, "notes_on_the_results": {"notes": ["The formation energy is relative to antiferromagnetic δ-Mn (lower in r²SCAN than its usual form), ferromagnetic fcc Ni, diamond Ge and diamond Si.", "The relaxed crystal is itself among the listed phases, one built by analogy with a form of Mn₄Co₄GeSi₃."]}, "run_times": {"relaxation_and_ground_state": ["The learned potential PET-OMat, first guess at the structure, which DFT may not use (12 atoms): 8 s on 4 vCPUs (Intel Xeon).", "r²SCAN single point (12 atoms, 60 k-points, spin-polarised): 21 s on 4 vCPUs (AMD EPYC).", "r²SCAN single point, 40 runs (spin-polarised): from 13 s (12 atoms, 288 k-points, light settings) to 75 s (24 atoms, 144 k-points, light settings) on 16 vCPUs, summing to 24 min.", "r²SCAN relaxation, 5 runs (spin-polarised): from 34 s (12 atoms, 256 k-points, 6 steps) to 91 s (24 atoms, 128 k-points, 6 steps) on 16 vCPUs (AMD EPYC), summing to 5.2 min.", "r²SCAN single point with band energies (12 atoms, 600 k-points, bands at 395 k-points, spin-polarised): 69 s on 16 vCPUs (AMD EPYC).", "Together these used 8.2 vCPU-hours."]}}